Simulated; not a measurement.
{"formula": "HfTaB2", "space_group": "Amm2", "property": "Bader charges", "method": {"name": "r²SCAN, with Bader's analysis of the density", "program": "our DFT code", "known_error": "In our tests on over 100 crystals, our DFT code's and VASP's mean charges of an element differed by 0.01 e in the median, and by about 0.3 e at most, in perchlorates, where our DFT code's match a calculation with all the electrons."}, "notes": ["Sites are numbered by element in the order of the structure's list, and are given only where an element's atoms differ by 0.05 e or more.", "A Bader charge is not an oxidation state: in a salt it's usually smaller, and in an alloy it also counts how the atoms share the space.", "Our own script averages the atoms' charges, and gives any maximum of the density on a bond between two like atoms of a non-metal or metalloid to those atoms.", "Electrons between the atoms, as in an electride, count as an atom's unless the density has a maximum there.", "The values leave out spin–orbit coupling."], "values": {"mean_charges_e": {"Hf": 1.5, "Ta": 0.9, "B": -1.2}, "charges_of_unlike_sites_e": {"B1": -1.17, "B2": -1.23}, "mean_basin_volumes_Å3": {"Hf": 12.4, "Ta": 14.7, "B": 10.5}}, "structure": {"cell": {"a": 3.159, "b": 3.374, "c": 9.007}, "sites": [["Hf", "2a", 0, 0, 0], ["Ta", "2b", 0.5, 0, 0.2884], ["B", "2a", 0, 0, 0.7068], ["B", "2b", 0.5, 0, 0.5961]], "relaxed_in": "r²SCAN", "starting_structure": "a calculated one from the Materials Project"}, "ground_state": {"method": "r²SCAN", "program": "our DFT code", "energy_above_hull_meV_per_atom": 10, "magnetic_order": "none"}, "run_times": {"this_property": ["Our DFT code, r²SCAN single point with Bader charges (4 atoms, 4,500 k-points): 37 s on 4 vCPUs (AMD EPYC)."]}}